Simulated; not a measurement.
{"formula": "CaLa5Se6", "space_group": "C2/m", "property": "optical response and colour of a metal", "method": {"name": "r²SCAN+rVV10", "program": "dft", "known_error": "In our tests on 21 metals, its reflectance near 633 nm missed the measured one by 4 percentage points in the median, but by 19 to 28 in copper, TiN and AuAl₂, and in an earlier test by 38 in VN."}, "notes": ["The spectrum is that of independent particles, without local fields or spin–orbit coupling. The free electrons' damping isn't calculated, but taken as 0.1 eV. The transitions between bands are smeared by 0.1 eV, and their lifetimes, which would smooth peaks and dips, are left out.", "A reflectance is a flat surface's at normal incidence, and the colour is that of its mirror reflection in daylight. They and ε are means over polarisations. The film is free-standing and has that mean ε, and the sunlight is AM1.5G. The sphere is far smaller than the wavelength, and a value for a range is a mean over photon energy. The dip is the lowest clear local minimum from 390 to 750 nm, and its place is only rough.", "r²SCAN+rVV10 misplaces the f levels of La, so the transitions from or to them are unreliable.", "The lowest plasmon is taken as the first energy at which ε₁ rises through zero with an ε₂ under 2, or under 5 if that zero is sharp. The strongest peak of energy loss can lie far higher. Over 8 eV ε₁ often grazes zero, so the plasmon can be many eV wide, and another zero could have counted. Its energy hasn't been tested against measurement."], "values": {"unscreened_plasma_energy_of_free_electrons_eV": 3.79, "least_unscreened_plasma_energy_over_polarisations_eV": 3.6, "polarisation_of_plasmon_and_onset": "in the direction in which the crystal conducts best", "lowest_plasmon_eV": 11.32, "interband_onset_eV": null, "reflectance_percent": {"450 nm": 11, "550 nm": 22, "633 nm": 21, "650 nm": 26}, "permittivity_at_633_nm": {"ε1": 0.06, "ε2": 2.5}, "dip_in_reflectance": {"wavelength_nm": 420, "reflectance_percent": 8}, "interband_ε2": {"0.5 eV": 36, "0.75 eV": 8.3, "1 eV": 3.6, "1.25 eV": 2.2, "1.5 eV": 2.0, "2 eV": 2.5, "3 eV": 1.3, "5 eV": 7.5}, "colour_CIELAB": {"L*": 53, "a*": -8, "b*": 19, "C*": 21}, "sunlight_absorbed_by_an_opaque_piece_percent": 48, "daylight_through_a_10_nm_film_percent": 71, "width_of_hyperbolic_range_eV": 0.0, "absorption_of_a_small_sphere_in_water_um2_per_um3": {"400 to 700 nm": 25, "700 to 1350 nm": 27}, "mean_interband_ε2_from_800_to_2500_nm": 6.9}, "structure": {"cell": {"a": 7.42, "b": 12.87, "c": 7.391, "beta": 109.59}, "sites": [["Ca", "2a", 0, 0, 0], ["La", "2d", 0, 0.5, 0.5], ["La", "4g", 0, 0.3336, 0], ["La", "4h", 0, 0.1686, 0.5], ["Se", "4i", 0.2425, 0, 0.7544], ["Se", "8j", 0.2437, 0.1624, 0.2444]], "relaxed_in": "r²SCAN+rVV10", "starting_structure": "a calculated one from the Alexandria database"}, "ground_state": {"method": "r²SCAN+rVV10", "program": "dft", "energy_above_hull_meV_per_atom": 23, "magnetic_order": "none"}, "notes_on_the_results": {"notes": ["The free electrons' plasma energy is 3.79 eV (4.1 at 42° from a, 3.7 along b and 3.6 at 22° from c). The plasmon is given for light polarised in the direction in which the crystal conducts best. That polarisation's ε₁ first rises through zero at 1.94 eV, but with an ε₂ of 2.4 that is too damped to count as a plasmon. With such a loss a zero counts only if its width is under a fifth of its energy, and this one's width is 0.51 eV. The lowest zero that is sharp, or has little loss, is the plasmon at 11.32 eV.", "Up to 8 eV, the mean ε₂ of the transitions between bands has local peaks of 3.5 at 2.3 eV and 8.5 at 5.6 eV. For light polarised in the direction in which the crystal conducts best, the ε₂ of the transitions between bands is already over 1 at 0.3 eV, the lowest energy that is looked at, so no onset is given. A clear window, in which it stays under 1 just above the plasmon, is looked for only where the plasmon lies under 5 eV.", "At 633 nm, depending on the polarisation, the reflectance runs from 20 to 22%, a contrast of 3 points by the unrounded values.", "Between 0.5 and 5 eV, a small sphere of it in water absorbs with its most prominent peak at 1.65 eV, where its cross-section for each volume is 77 μm² per μm³ and ε is −3.2 + 2.1i. The sphere's plasmon needs ε₁ near −3.5 and a small ε₂.", "From 7.41 eV to 7.51 eV, ε₁ is negative for one polarisation and positive for another. But to count as hyperbolic it has to be larger in size than ε₂ in both, and no such range is 0.05 eV wide. Within that stretch it comes nearest at 7.46 eV, where ε is −0.39 + 8.1i at 15° from a and 0.30 + 7.7i along b."]}, "run_times": {"this_property": ["r²SCAN+rVV10 single point with independent-particle optics (12 atoms, 192 k-points, 240 bands, k·p interpolation between the k-points): 2.2 min on 16 vCPUs (AMD EPYC)."]}}